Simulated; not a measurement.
{"material": "GaN with Sc on 50% of the cation sites, as a (0001) film at +1% biaxial strain", "wanted": "its permittivity, stiffness and piezoelectric constants", "series": ["GaN with n Sc on cation sites, in a cell of 48 formula units, as a film at +1% strain: the number n changes", "GaN with 24 Sc on cation sites, in a cell of 48 formula units, as a film: the strain changes"], "method": "Plane-wave PAW DFT in our DFT code, at 0 K, in a neutral periodic cell of 48 formula units, Ga24Sc24N48, with a smooth cutoff centred at 570 eV (510 in HSE06). Structures were searched with the learned potential PET-MAD, and relaxed on the forces of r²SCAN+rVV10. The cations are in one fixed quasi-random arrangement. The film is a bulk cell with no surfaces, whose plane is held at this strain from the same composition's stress-free wurtzite phase (positive is tensile). Its height is free. Values in r²SCAN, PBEsol and LDA are each relaxed again in that functional, on its own lattice. Gaps are between the last filled and the first empty level on four k-points that include Γ, after a search for lower electronic states, and HSE06's are on the r²SCAN+rVV10 structures. Optical permittivities and Born charges are by perturbation theory, on k-points that our DFT code refines. The ions' harmonic response, the stiffness and the Berry phases are by finite differences on a shifted 2×2×2 k-mesh.", "definitions": "Permittivities are relative and at fixed strain, stiffnesses are at fixed field, and piezoelectric constants are the proper ones. All are those of one domain, with no part from moving walls, hopping defects or a change of phase. Axis 3 is c, from a cation to the anion that it bonds along c, and the tensors are averaged about it. d33f = e33/C33 and e31f = e31 − e33·C13/C33 are a clamped film's, kt² = e33²/(e33² + ε₀·ε33·C33), and the sound speed is the longitudinal one at open circuit. Stiffnesses are the slopes of the stress in the strained state, and C13 is that of σ3. The effective polar frequency is that at which one vibration with all the Born charges' strength would give the ions' part of the permittivity. The shifts are means along axis 3, for a field or a strain along it, and linearity is tested only there. Coordinations are Hoppe's effective ones.", "known_errors": ["Mean errors of r²SCAN+rVV10 against measurements at room temperature, with marks that were set beforehand: undoped wurtzites' stiffness, 5% on 15 values (mark 10%); undoped wurtzites' piezoelectric constants, 17% on 6 values (mark 20%); undoped wurtzites' static permittivity, 8% on 5 values (mark 15%); d33 in wurtzite alloys other than AlScN, 57% on 4 values (mark 30%), which misses; their gain in d33, 37% on 6 changes with doping (mark 50%); wurtzites' optical permittivity, 12% on 11 values (mark 10%) and 37% on 5 changes with doping (mark 50%), which misses.", "For GaN alone, the sizes were off by these amounts: static permittivity +0 to +1% (2 values); stiffness −2 to +5% (5 values); optical permittivity +1% (1 value).", "Most alloys' measured values are films' or resonators', and laboratories differ by up to about half, so that error may not all be the method's. Strained films, GaN's piezoelectric constants and hosts other than AlN, GaN and ZnO weren't checked against measurements.", "Against denser k-meshes, in three alloys, the semilocal permittivities, stiffnesses and e33 moved by 0.2% at most, and the shears' e by under 2%.", "In 8 polar cells VASP, along our DFT code's patterns of shifts, differed on average by 12.6% in the ions' part of ε33, 1.2% in e33 and 0.3% in C33.", "In 12 nitride alloys, the standard deviation between two or three quasi-random arrangements was 0 to 8% in e33, 1 to 12% in d33f and 0 to 5% in ε33."], "phases": {"wurtzite": {"static_permittivity_33": {"r²SCAN+rVV10": 17.17, "r²SCAN": 16.75, "PBEsol": 18.21, "LDA": 18.52}, "static_permittivity_11": {"r²SCAN+rVV10": 11.31, "r²SCAN": 11.38, "PBEsol": 11.97, "LDA": 11.73}, "optical_permittivity_33": {"r²SCAN+rVV10": 6.2, "r²SCAN": 6.16, "PBEsol": 6.81, "LDA": 6.78}, "optical_permittivity_11": {"r²SCAN+rVV10": 5.95, "r²SCAN": 5.91, "PBEsol": 6.46, "LDA": 6.45}, "e33_C_per_m2": {"r²SCAN+rVV10": 3.26, "r²SCAN": 3.03, "PBEsol": 3.3, "LDA": 3.62}, "e31_C_per_m2": {"r²SCAN+rVV10": -0.63, "r²SCAN": -0.56, "PBEsol": -0.62, "LDA": -0.7}, "e15_C_per_m2": {"r²SCAN+rVV10": -0.14, "r²SCAN": -0.12, "PBEsol": -0.15, "LDA": -0.16}, "d33f_pm_per_V": {"r²SCAN+rVV10": 24.57, "r²SCAN": 22.25, "PBEsol": 27.12, "LDA": 28.69}, "e31f_C_per_m2": {"r²SCAN+rVV10": -3.79, "r²SCAN": -3.35, "PBEsol": -3.99, "LDA": -4.56}, "thickness_coupling_kt2_percent": {"r²SCAN+rVV10": 34.5, "r²SCAN": 31.3, "PBEsol": 35.7, "LDA": 38.8}, "C33_GPa": {"r²SCAN+rVV10": 133, "r²SCAN": 136, "PBEsol": 122, "LDA": 126}, "C11_GPa": {"r²SCAN+rVV10": 262, "r²SCAN": 259, "PBEsol": 251, "LDA": 268}, "C12_GPa": {"r²SCAN+rVV10": 150, "r²SCAN": 143, "PBEsol": 145, "LDA": 160}, "C13_GPa": {"r²SCAN+rVV10": 129, "r²SCAN": 125, "PBEsol": 124, "LDA": 134}, "C44_GPa": {"r²SCAN+rVV10": 91, "r²SCAN": 89, "PBEsol": 85, "LDA": 91}, "sound_speed_along_c_km_per_s": {"r²SCAN+rVV10": 6.57, "r²SCAN": 6.54, "PBEsol": 6.35, "LDA": 6.52}, "gap_eV": {"r²SCAN+rVV10": 2.89, "r²SCAN": 2.94, "PBEsol": 2.45, "LDA": 2.51, "HSE06": 3.66}, "lattice_constants_A": {"r²SCAN+rVV10": [3.417, 5.005], "r²SCAN": [3.417, 5.048], "PBEsol": [3.414, 4.994], "LDA": [3.392, 4.904]}, "what_explains_them_in_r²SCAN+rVV10": {"c_over_a": 1.465, "mean_u": 0.4086, "least_and_most_buckling_of_a_column_A": [0.34, 0.56], "volume_per_cation_site_A3": 25.3, "density_g_per_cm3": 4.683, "by_element": {"Ga": {"coordination": 4.0, "bond_A": 1.97, "bader_charge_e": 1.63, "born_charge_11_33_e": [2.78, 2.88], "shift_against_N_pm_per_MV_per_cm": 0.36, "shift_against_N_pm_per_percent_of_strain": 1.23}, "Sc": {"coordination": 4.0, "bond_A": 2.097, "bader_charge_e": 1.89, "born_charge_11_33_e": [3.06, 3.39], "shift_against_N_pm_per_MV_per_cm": 0.59, "shift_against_N_pm_per_percent_of_strain": 2.64}, "N": {"coordination": 3.9, "bond_A": 2.024, "bader_charge_e": -1.76, "born_charge_11_33_e": [-2.92, -3.14]}}, "mean_stress_in_the_plane_GPa": 1.7, "effective_polar_frequency_11_33_per_cm": [529, 398], "ions'_part_of_the_permittivity_33": {"linear": 10.98, "between fields of ±1 MV/cm": 10.98}, "with_the_ions_clamped": {"e33_C_per_m2": -0.69, "C33_GPa": 309}, "ions'_part_of_e33_C_per_m2": {"linear": 3.95, "between strains of ±0.5%": 3.94}}, "second_code": {"method": "VASP 6.6.1, in r²SCAN+rVV10 at 600 eV on a shifted 2×2×2 k-mesh, from its own forces, stresses and Berry phases at our DFT code's structure, with the ions free only along our DFT code's patterns of shifts", "no_result": "VASP's electrons didn't converge."}}}, "changes": {"from": "GaN with Sc on 50% of the cation sites, as a (0001) film at 0% biaxial strain", "the wurtzite phase's static permittivity along c": {"r²SCAN+rVV10": 1.57, "r²SCAN": 1.42, "PBEsol": 1.74, "LDA": 1.91, "methods_agree_on_the_sign": "yes"}, "the wurtzite phase's e33, in C/m²": {"r²SCAN+rVV10": 0.51, "r²SCAN": 0.51, "PBEsol": 0.54, "LDA": 0.54, "methods_agree_on_the_sign": "yes"}, "the wurtzite phase's d33 with its plane clamped, in pm/V": {"r²SCAN+rVV10": 6.17, "r²SCAN": 6.19, "PBEsol": 7.42, "LDA": 6.35, "methods_agree_on_the_sign": "yes"}, "the wurtzite phase's thickness coupling kt², in %": {"r²SCAN+rVV10": 7.7, "r²SCAN": 8.3, "PBEsol": 8.6, "LDA": 6.9, "methods_agree_on_the_sign": "yes"}, "the wurtzite phase's C33, in GPa": {"r²SCAN+rVV10": -17, "r²SCAN": -21, "PBEsol": -18, "LDA": -12, "methods_agree_on_the_sign": "yes"}}, "r²SCAN+rVV10_structure_of_the_wurtzite_phase": {"cell_A": [[10.25, 0.0, 0.0], [0.0, 11.836, 0.0], [0.0, 0.0, 10.01]], "fractional_positions": {"Ga": "0.9944 0.0035 0.0030; 0.1675 0.2423 0.0035; 0.9986 0.0096 0.5046; 0.1525 0.2554 0.5061; 0.9949 0.1745 0.7587; 0.1602 0.4115 0.7591; 0.9927 0.6635 0.2569; 0.9917 0.4930 0.5107; 0.9963 0.6606 0.7501; 0.3380 0.1755 0.2643; 0.5018 0.4113 0.2632; 0.5120 0.2496 0.5111; 0.5117 0.9198 0.2560; 0.5036 0.9216 0.7517; 0.8340 0.2507 0.0045; 0.6710 0.0057 0.5090; 0.8328 0.2501 0.5086; 0.6734 0.1686 0.7592; 0.8302 0.4139 0.7568; 0.6636 0.4930 0.0048; 0.8321 0.9117 0.2631; 0.6785 0.4995 0.5054; 0.8315 0.7396 0.5074; 0.6759 0.6613 0.7617", "Sc": "0.9973 0.1642 0.2447; 0.1599 0.4122 0.2395; 0.9946 0.4965 0.9863; 0.1610 0.7505 0.0014; 0.1596 0.9213 0.2444; 0.1531 0.7503 0.4919; 0.1646 0.9227 0.7483; 0.3368 0.0082 0.0066; 0.4989 0.2539 0.9898; 0.3391 0.0039 0.4824; 0.3299 0.1693 0.7312; 0.5070 0.4198 0.7343; 0.3367 0.4953 0.9989; 0.5012 0.7516 0.9858; 0.3358 0.6681 0.2536; 0.3265 0.4909 0.4910; 0.5131 0.7522 0.5050; 0.3275 0.6651 0.7388; 0.6770 0.9988 0.9910; 0.6650 0.1638 0.2461; 0.8289 0.4181 0.2486; 0.8402 0.7529 0.9932; 0.6687 0.6660 0.2390; 0.8385 0.9184 0.7289", "N": "0.9827 0.9951 0.1988; 0.1762 0.2382 0.1988; 0.9941 0.1696 0.4521; 0.1468 0.4124 0.4477; 0.0028 0.0191 0.6981; 0.1492 0.2567 0.6997; 0.9980 0.1686 0.9566; 0.1659 0.4030 0.9598; 0.9942 0.5086 0.1922; 0.1568 0.7461 0.2183; 0.9853 0.6534 0.4536; 0.1553 0.9253 0.4545; 0.9970 0.4949 0.7114; 0.1514 0.7494 0.7036; 0.0012 0.6644 0.9426; 0.1614 0.9262 0.9662; 0.3462 0.0088 0.2245; 0.4928 0.2545 0.2026; 0.3334 0.1848 0.4668; 0.5149 0.4124 0.4655; 0.3421 0.9945 0.6954; 0.5139 0.2458 0.7088; 0.3253 0.1718 0.9387; 0.5075 0.4220 0.9400; 0.3402 0.4937 0.2187; 0.4996 0.7610 0.2023; 0.3351 0.6681 0.4685; 0.5191 0.9226 0.4521; 0.3191 0.4911 0.7030; 0.5141 0.7512 0.7177; 0.3290 0.6651 0.9533; 0.5015 0.9225 0.9458; 0.6745 0.9899 0.2009; 0.8316 0.2513 0.1975; 0.6712 0.1667 0.4559; 0.8334 0.4112 0.4576; 0.6630 0.0079 0.7067; 0.8317 0.2520 0.7045; 0.6761 0.1710 0.9569; 0.8208 0.4089 0.9525; 0.6523 0.4928 0.1992; 0.8424 0.7545 0.2025; 0.6762 0.6587 0.4482; 0.8353 0.9149 0.4661; 0.6824 0.5057 0.6994; 0.8343 0.7389 0.7043; 0.6727 0.6548 0.9607; 0.8475 0.9208 0.9344"}}, "run_times": ["one phase's search with PET-MAD, and its r²SCAN+rVV10 relaxations in our DFT code (96 atoms): 161 s on 4 vCPUs (AMD EPYC).", "one phase's search with PET-MAD, and its r²SCAN+rVV10 relaxations in our DFT code (96 atoms): 159 s on 8 vCPUs (AMD EPYC).", "one phase's r²SCAN+rVV10 relaxations in our DFT code as a clamped film, with starts and steps from PET-MAD (96 atoms): 159 s on 8 vCPUs (AMD EPYC).", "r²SCAN+rVV10 relaxations and responses to fields and strains, for 1 phase, in our DFT code (96 atoms): 139 s on one H200.", "the phases relaxed again in r²SCAN, in our DFT code, with steps from PET-MAD (96 atoms): 179 s on 8 vCPUs (AMD EPYC).", "r²SCAN relaxations and responses to fields and strains, for 1 phase, in our DFT code (96 atoms): 85 s on one H200.", "the phases relaxed again in PBEsol, in our DFT code, with steps from PET-MAD (96 atoms): 91 s on 8 vCPUs (AMD EPYC).", "PBEsol relaxations and responses to fields and strains, for 1 phase, in our DFT code (96 atoms): 78 s on one H200.", "the phases relaxed again in LDA, in our DFT code, with steps from PET-MAD (96 atoms): 108 s on 8 vCPUs (AMD EPYC).", "LDA relaxations and responses to fields and strains, for 1 phase, in our DFT code (96 atoms): 55 s on one H200.", "HSE06 single points in our DFT code, with a search for lower electronic states (96 atoms): 14 s on one H200."]}